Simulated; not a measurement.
{"step": "CCHCHCHCCHC* + O* → CCHCCHCHCC* + OH*", "face": "Ru(10-11)", "about": "Part of a network of reactions for the thermal atomic layer deposition of Ru on itself. The slab was cut from the crystal at rev-vdW-DF2's lattice (a = 2.711, c = 4.276 Å), and is 6.5 Å thick, with its lowest 50% of atoms held. In rev-vdW-DF2 its surface energy is 10% above that of the lowest face that was tried, (0001). In rev-vdW-DF2's tests of this slab with Cl, CO and an adatom, a finer k-mesh than the energies' moved an energy of adsorption by up to 0.02 eV (1.0%), a wider cell (where the site was the same) by 0.008 eV (0.4%), and more held layers by 0.09 eV (4.8%), where the percentages are of those energies' mean size.", "method": "Plane-wave PAW DFT in our DFT code. rev-vdW-DF2 made the structures and vibrations, from starts that learned potentials proposed, and r²SCAN+rVV10, optB88-vdW and RPBE are single points on those structures. optB88-vdW is close kin to rev-vdW-DF2, so their agreement shows little, and RPBE has no dispersion, so it binds large fragments too weakly. A star marks what is adsorbed. Each fragment is alone in its cell on a clean face, where a film that grows is crowded and rough. Energies are electronic, with no zero-point energy unless they say so. The slab is Ru56, with its lowest 28 atoms held, in a cell of 0.93 nm² by 25 Å, with a dipole correction. Its k-mesh is 2×2 shifted for structures and 3×3 for energies, which are extrapolated from a Gaussian smearing of 0.2 eV. Each energy had a search for lower electronic states. rev-vdW-DF2's also tested for a magnet, and the other methods have spin only where it found one. Wavenumbers are with the slab held still, so by the reduced mass the stretch of a bond to one of its atoms is too low, by up to about half where that atom is much the lighter. Reactants and products are each at their lowest found, and apart, from runs that aren't among those timed here. Atoms count as bonded within 1.22 times the sum of their covalent radii plus 0.1 Å, and hollows of different stacking aren't told apart.", "search": "The learned potential PET-MAD began 18 scans and 40 guesses with the bonds half made, and refined the lowest, which it also tried at 24 other places. Another learned potential climbed from 32 copies of the lowest tops. DFT tried 4 of the lowest paths, and a lower one may exist. Moves between sites and conformers are taken to be faster than the step. One calculator jumped between all these structures, which is the likely cause of any warning on its trajectory's energy.", "known_errors": ["Against 15 barriers of small molecules on Ru, Rh, Ir and NiAl, derived from measurements (three are those of functionals that match molecular beams, one of them RPBE), the mean absolute error was 0.41 eV (46% of the mean size) in rev-vdW-DF2, 0.50 (55%) in r²SCAN+rVV10, 0.35 (39%) in optB88-vdW and 0.16 (18%) in RPBE. On average rev-vdW-DF2 put the 7 from the gas 0.56 eV (77%) too low, the 5 splittings on the surface 0.29 eV (31%) too low and the 3 recombinations 0.28 eV (22%) too high. In rev-vdW-DF2, 29 differences between them of over 0.2 eV (0.87 on average) were 58% off, and 86% had the right sign. So rev-vdW-DF2 missed our pass mark (0.2 eV and 25%, with differences under 50% off and 85% right in sign). RPBE met it. Trends between faces are barely tested. No measured case had a halogen, a precursor or a large ligand, or was on Mo or a silicide.", "A random 162 steps were searched again on PET-MAD alone, about three times as hard and from another seed. In rev-vdW-DF2 its top was over 0.1 eV lower (about 14% of a typical barrier) in 24, and that much higher in 11. Only 10 of the lower ones were converged saddles that lead to the products, and those were at most 0.5 eV lower.", "As a test of the program alone, VASP made r²SCAN+rVV10 single points on the same structures for 1099 steps of smaller fragments without spin. Its barriers differed from our DFT code's by a mean 0.004 eV (0.6% of their mean size), and by at most 0.03."], "outcome": "The top is a saddle that was converged on DFT's forces, with a negative curvature along its mode. DFT relaxations from its two sides gave the structures before and after it. Those could stop at 0.05 eV/Å, so either may be a shelf and no true minimum.", "top_above_the_reactants_eV": {"rev-vdW-DF2": 1.75, "r²SCAN+rVV10": 1.84, "optB88-vdW": 1.77, "RPBE": 1.84, "range": "0.09 eV, 5% of their mean size (0.09 eV without RPBE)"}, "reaction_energy_eV": {"rev-vdW-DF2": 0.7, "r²SCAN+rVV10": 0.67, "optB88-vdW": 0.7, "RPBE": 0.76, "range": "0.09 eV, 13% of their mean size (0.03 eV without RPBE)", "signs": "agree"}, "rates": {"about": "By transition-state theory, at kT/h over the highest in free energy of the top and the two sides, with no tunnelling, diffusion or count of equivalent paths. Where two fragments meet, a constant is per site, and is to be multiplied by both coverages. The adsorbate's atoms vibrate harmonically on a rigid slab, with imaginary modes and those under 50 cm⁻¹ raised to that, which understates the entropy of what is loosely bound.", "°C": [200, 300, 400], "forward": {"rev-vdW-DF2_zero_point_change_to_the_top_eV": -0.15, "rev-vdW-DF2_prefactor_over_the_top_at_300_°C_per_s": "7.1e+12", "log10_rate_constant_per_s": {"rev-vdW-DF2": [-4.2, -1.2, 1.0], "r²SCAN+rVV10": [-5.2, -2.0, 0.2], "optB88-vdW": [-4.4, -1.4, 0.8], "RPBE": [-5.1, -1.9, 0.3], "range": [1.0, 0.8, 0.8], "range_without_RPBE": [1.0, 0.8, 0.8]}}, "backward": {"rev-vdW-DF2_zero_point_change_to_the_top_eV": -0.11, "rev-vdW-DF2_prefactor_over_the_top_at_300_°C_per_s": "2.3e+12", "log10_rate_constant_per_s": {"rev-vdW-DF2": [2.5, 4.2, 5.4], "r²SCAN+rVV10": [1.2, 3.1, 4.5], "optB88-vdW": [2.2, 3.9, 5.2], "RPBE": [2.2, 3.9, 5.2], "range": [1.3, 1.1, 0.9], "range_without_RPBE": [1.3, 1.1, 0.9]}}}, "in_rev-vdW-DF2": {"apart": {"CCHCHCHCCHC*": "C to 3 Ru (×2); C to 1 Ru (×4); C to 4 Ru", "O*": "O to 3 Ru", "CCHCCHCHCC*": "C to 4 Ru; C to 2 Ru (×2); C to 1 Ru (×3); C to 3 Ru", "OH*": "O to 3 Ru"}, "along_the_path": {"before": {"eV_against_the_top_on_the_structures_mesh": -1.02, "parting_C9–H10_Å": 1.1, "forming_H10–O12_Å": 2.63, "bonded": "C to 3 Ru (×2); C to 1 Ru (×4); C to 4 Ru; O to 2 Ru"}, "top": {"eV_against_the_top_on_the_structures_mesh": 0.0, "parting_C9–H10_Å": 1.42, "forming_H10–O12_Å": 1.28, "bonded": "C to 3 Ru (×2); C to 1 Ru (×3); C to 2 Ru; C to 4 Ru; O to 2 Ru"}, "after": {"eV_against_the_top_on_the_structures_mesh": -0.59, "parting_C9–H10_Å": 2.29, "forming_H10–O12_Å": 0.98, "bonded": "C to 3 Ru (×2); C to 1 Ru (×3); C to 2 Ru; C to 4 Ru; O to 2 Ru"}}, "at_the_top": {"bonds_to_the_slab_Å": {"C1–Ru(s)": [1.98, 2.05, 2.09], "C2–Ru(s)": [2.2], "C4–Ru(s)": [2.06, 2.33, 2.47], "C5–Ru(s)": [2.21], "C7–Ru(s)": [2.35], "C9–Ru(s)": [2.16, 2.45], "C11–Ru(s)": [2.06, 2.11, 2.16, 2.3], "O12–Ru(s)": [1.98, 2.06]}, "own_bonds_Å": {"C1–C2": 1.44, "C2–C4": 1.45, "C4–C5": 1.45, "C5–C7": 1.47, "C7–C9": 1.45, "C9–C11": 1.42}, "bader_charge_e": -2.14, "bader_charges_e": {"C1": -0.46, "C2": -0.07, "C4": -0.24, "C5": -0.12, "C7": -0.08, "C9": -0.3, "C11": -0.53, "O12": -0.9}, "work_function_eV": {"clean": 5.2, "with_it": 4.81}, "d_band_centre_of_the_bonded_atoms_when_clean_eV": -1.38, "largest_move_of_a_slab_atom_Å": 0.24, "wavenumbers_cm-1": "1589i 173 222 264 283 310 345 354 384 416 422 457 487 500 516 554 560 598 744 785 829 875 905 1041 1084 1121 1160 1183 1231 1270 1300 1342 1351 2986 2989 3037", "structure_Å": "C1 0.00 0.00 1.28; C2 0.29 -1.17 2.06; H3 0.95 -1.13 2.94; C4 -0.18 -2.45 1.56; C5 0.21 -3.75 2.08; H6 0.98 -3.79 2.86; C7 -0.65 -4.94 1.99; H8 -0.26 -5.83 2.49; C9 -2.05 -4.96 1.65; H10 -2.41 -6.33 1.71; C11 -2.56 -3.89 0.86; O12 -2.33 -7.59 1.47; Ru(s) -1.22 0.11 -0.28; Ru(s) -3.93 -8.00 0.24; Ru(s) 1.09 -1.26 0.01; Ru(s) -1.22 -2.57 -0.22; Ru(s) 1.10 -3.95 0.08; Ru(s) -1.14 -5.29 -0.28; Ru(s) -3.86 -5.33 0.03; Ru(s) -3.87 -2.54 0.03; Ru(s) -1.29 -8.00 -0.16"}}, "run_times": ["a search for a fragment's poses with the learned potential PET-MAD (67 atoms): 489 s on 16 vCPUs (AMD EPYC).", "a search for a step's saddles with the learned potential PET-MAD (68 atoms): 671 s on 16 vCPUs (Intel Xeon).", "rev-vdW-DF2 search for a saddle and its ends in our DFT code, with the learned potential PET-MAD choosing the steps, 2 runs (68 atoms): 361 to 686 s each on 16 vCPUs (Intel Xeon).", "rev-vdW-DF2 relaxation of a slab in our DFT code (56 atoms): 27 s on 16 vCPUs (AMD EPYC).", "rev-vdW-DF2 single point on a slab in our DFT code, with a search for lower electronic states, 3 runs (56 to 68 atoms): 19 to 386 s each on 16 vCPUs (AMD EPYC).", "r²SCAN+rVV10 single point on a slab in our DFT code, with a search for lower electronic states, 2 runs (56 to 68 atoms): 107 to 158 s each on 16 vCPUs (AMD EPYC).", "optB88-vdW single point on a slab in our DFT code, with a search for lower electronic states, 2 runs (56 to 68 atoms): 68 to 132 s each on 16 vCPUs (Intel Xeon).", "RPBE single point on a slab in our DFT code, with a search for lower electronic states, 2 runs (56 to 68 atoms): 29 to 105 s each on 16 vCPUs (AMD EPYC, Intel Xeon).", "searches for saddles and their ends with a learned potential, and not DFT (68 atoms): 9 s on one shared H100.", "rev-vdW-DF2 force constants of an adsorbate by finite differences in our DFT code, 2 runs (68 atoms): 356 to 626 s each on 16 vCPUs (AMD EPYC)."]}